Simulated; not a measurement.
{"formula": "LaCu4", "space_group": "I-4m2", "property": "optical response and colour of a metal", "method": {"name": "r²SCAN", "program": "dft", "known_error": "In our tests on 21 metals, its reflectance near 633 nm missed the measured one by 4 percentage points in the median, but by 19 to 28 in copper, TiN and AuAl₂, and in an earlier test by 38 in VN."}, "notes": ["The spectrum is that of independent particles, without local fields or spin–orbit coupling. The free electrons' damping isn't calculated, but taken as 0.1 eV. The transitions between bands are smeared by 0.1 eV, and their lifetimes, which would smooth peaks and dips, are left out.", "A reflectance is a flat surface's at normal incidence, and the colour is that of its mirror reflection in daylight. They and ε are means over polarisations. The film is free-standing and has that mean ε, and the sunlight is AM1.5G. The sphere is far smaller than the wavelength, and a value for a range is a mean over photon energy.", "r²SCAN puts the filled d bands of Cu too high, so any transitions from them begin too low, in a true metal by some tenths of an eV. r²SCAN misplaces the f levels of La, so the transitions from or to them are unreliable.", "The lowest plasmon is taken as the first energy at which ε₁ rises through zero with an ε₂ under 2, or under 5 if that zero is sharp. The strongest peak of energy loss can lie far higher. Over 8 eV ε₁ often grazes zero, so the plasmon can be many eV wide, and another zero could have counted. Its energy hasn't been tested against measurement."], "values": {"unscreened_plasma_energy_of_free_electrons_eV": 1.83, "polarisation_of_plasmon_and_onset": "none, as they are those of the mean ε", "lowest_plasmon_eV": 11.56, "interband_onset_eV": null, "reflectance_percent": {"450 nm": 50, "550 nm": 53, "633 nm": 65, "650 nm": 66}, "permittivity_at_633_nm": {"ε1": -9.5, "ε2": 13}, "interband_ε2": {"0.5 eV": 130, "0.75 eV": 73, "1 eV": 47, "1.25 eV": 33, "1.5 eV": 24, "2 eV": 13, "3 eV": 11, "5 eV": 6.1}, "plasmonic_quality_−ε1/ε2_at_633_nm": 0.71, "colour_CIELAB": {"L*": 79, "a*": 6, "b*": 5, "C*": 8}, "sunlight_absorbed_by_an_opaque_piece_percent": 35, "daylight_through_a_10_nm_film_percent": 34, "width_of_hyperbolic_range_eV": 0.0, "absorption_of_a_small_sphere_in_water_um2_per_um3": {"400 to 700 nm": 21, "700 to 1350 nm": 4.3}, "mean_interband_ε2_from_800_to_2500_nm": 55}, "structure": {"cell": {"a": 8.851, "c": 19.038}, "sites": [["La", "2a", 0, 0, 0], ["La", "4e", 0, 0, 0.2061], ["La", "4f", 0, 0.5, 0.0508], ["La", "8i", 0.2449, 0, 0.3742], ["Cu", "8g", 0.2461, 0.2461, 0], ["Cu", "8h", 0.2444, 0.7444, 0.25], ["Cu", "8i", 0.156, 0, 0.5411], ["Cu", "8i", 0.2577, 0, 0.6692], ["Cu", "8i", 0.2813, 0, 0.0814], ["Cu", "8i", 0.3433, 0, 0.2103], ["Cu", "8i", 0.3573, 0, 0.794], ["Cu", "16j", 0.1633, 0.2367, 0.1214]], "relaxed_in": "r²SCAN", "starting_structure": "a measured one from the Crystallography Open Database"}, "ground_state": {"method": "r²SCAN", "program": "dft", "energy_above_hull_meV_per_atom": 8, "magnetic_order": "none"}, "notes_on_the_results": {"notes": ["The free electrons' plasma energy is 1.83 eV (1.8 across c and 1.9 along c). With the transitions between bands, the lowest plasmon lies at 11.56 eV, where the mean ε₁ rises through zero and ε₂, with the free electrons' part, is 1.2.", "The mean ε₂ of the transitions between bands is already over 1 at 0.3 eV, the lowest energy that is looked at, so no onset is given. A clear window, in which it stays under 1 just above the plasmon, is looked for only where the plasmon lies under 5 eV.", "At 633 nm, depending on the polarisation, it reflects 63% across c and 69% along c, a contrast of 6 points.", "The absorption of a small sphere of it in water has no strong, clear peak between 0.5 and 5 eV, but rises to 81 μm² per μm³ by 5 eV. The sphere's plasmon needs ε₁ near −3.5 and a small ε₂."]}, "run_times": {"this_property": ["r²SCAN single point with independent-particle optics (45 atoms, 75 k-points, 721 bands, k·p interpolation between the k-points): 3.2 min on 16 vCPUs (AMD EPYC)."]}}